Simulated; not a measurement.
{"material": "amorphous Ge₂₁As₁₈Te₄₇Se₁₄", "nominal_atomic_percent": {"As": 18.0, "Ge": 21.0, "Se": 14.0, "Te": 47.0}, "how_its_cells_were_made": "A learned potential (a NEP) cooled 6 melts of about 100 atoms (starting temperature 1200 K) at 0.7 K/ps, under 0.3 GPa, and another, PET-MAD, annealed them. VASP, in r²SCAN+rVV10 without spin, then relaxed each glass's atoms and volume at 0 K. The melts were cooled under a load, which was chosen to bring six trial glasses near their measured densities. So fast a quench leaves more disorder than a real glass has, and the composition may really crystallise or unmix.", "cell": "Number 3 of 6. One cell's values scatter about the glass's.", "atoms_in_the_cell": {"As": 18, "Ge": 21, "Se": 14, "Te": 47}, "structure": {"method": "A learned potential's quench, last relaxed in r²SCAN+rVV10 by our DFT code.", "cubic_cell_side_angstrom": 14.845, "positions_angstrom": {"As": [[8.0, 13.55, 9.22], [5.27, 4.78, 0.58], [0.47, 1.9, 2.15], [11.22, 8.67, 3.12], [8.09, 9.8, 12.91], [8.95, 9.64, 3.57], [11.01, 8.51, 7.03], [6.18, 4.36, 10.09], [9.87, 8.04, 12.65], [14.27, 5.33, 3.74], [4.55, 7.35, 12.91], [7.54, 13.9, 6.8], [12.57, 5.96, 5.48], [2.06, 2.45, 13.91], [1.45, 9.78, 6.51], [6.76, 11.51, 9.83], [11.76, 1.4, 11.89], [2.68, 5.89, 6.47]], "Ge": [[3.95, 3.78, 9.27], [13.21, 7.81, 11.42], [6.44, 0.55, 0.46], [6.55, 11.7, 0.5], [14.22, 12.62, 6.19], [6.5, 8.21, 14.15], [2.83, 9.1, 1.87], [13.41, 8.56, 0.15], [6.38, 2.79, 1.58], [0.04, 11.76, 0.75], [10.34, 6.87, 8.81], [13.62, 12.02, 2.86], [5.24, 12.86, 6.57], [13.17, 14.79, 8.99], [3.05, 13.35, 3.51], [4.14, 7.37, 9.17], [0.13, 8.46, 8.15], [1.44, 1.33, 10.47], [9.59, 10.51, 7.41], [9.75, 1.97, 14.74], [12.24, 14.15, 0.06]], "Se": [[2.72, 5.63, 10.14], [8.82, 11.1, 14.82], [14.61, 14.0, 14.75], [11.09, 8.74, 0.76], [13.87, 10.59, 13.81], [12.89, 9.65, 8.23], [11.5, 9.48, 11.56], [13.46, 6.7, 13.5], [5.32, 2.65, 3.7], [11.23, 1.26, 9.54], [12.08, 1.65, 0.39], [3.75, 1.65, 10.29], [8.56, 14.79, 14.35], [12.36, 13.89, 6.92]], "Te": [[4.43, 12.35, 9.02], [2.93, 0.95, 2.08], [8.43, 7.83, 5.38], [9.49, 11.73, 5.09], [5.81, 9.42, 1.55], [0.07, 8.35, 2.18], [1.1, 4.13, 0.86], [8.42, 7.34, 10.52], [4.56, 11.08, 4.75], [3.85, 8.9, 6.93], [7.57, 5.89, 14.77], [1.68, 13.76, 11.31], [4.5, 9.16, 11.03], [5.45, 6.68, 4.03], [10.91, 13.75, 12.64], [11.85, 3.63, 6.38], [7.05, 10.04, 7.66], [3.14, 3.34, 6.84], [3.78, 0.01, 5.75], [12.46, 5.06, 1.85], [1.24, 12.05, 7.89], [4.86, 0.14, 13.28], [14.77, 2.88, 4.59], [7.48, 2.16, 9.65], [2.46, 7.76, 14.4], [10.45, 6.13, 3.52], [4.48, 3.46, 13.23], [0.71, 8.7, 10.69], [5.3, 12.18, 13.12], [6.36, 1.42, 7.16], [0.28, 13.89, 4.04], [6.28, 6.13, 8.11], [9.83, 3.16, 12.41], [10.18, 12.14, 9.35], [2.62, 11.76, 1.03], [0.4, 3.17, 11.98], [2.87, 5.77, 3.85], [6.19, 13.55, 2.33], [13.73, 13.42, 11.19], [9.54, 4.75, 7.48], [12.4, 5.81, 9.95], [8.91, 3.13, 2.05], [6.86, 4.36, 4.82], [0.33, 1.34, 8.14], [0.1, 5.91, 7.31], [11.29, 12.96, 2.18], [13.3, 10.5, 4.97]]}}, "density": {"method": "The volume that VASP's r²SCAN+rVV10 gave after the learned potential's quench.", "known_error": "It was about 4% under the measured density in 32 chalcogenide glasses and films.", "g_per_cm3": 5.06}, "thermal_conductivity": {"method": "Calculated by the harmonic theory of Allen and Feldman, in r²SCAN+rVV10 without spin, by our plane-wave PAW DFT code. That relaxed the cell's atoms again at its volume, to 0.003 eV/Å, and found its force constants by perturbation theory, at 300 eV and Γ. They were interpolated to 4×4×4 wavevectors. The long-ranged forces of the Born charges are left out in this cell, where the filled and empty levels at that k-point, which may be a defect's, lie within 0.5 eV, and the levels there are smeared by 0.05 eV. A mode's diffusivity sums its couplings to the others by the heat flux, and we gave that sum's delta function a Gaussian's standard deviation of 0.32 meV, which is four spacings of the lower half of the modes. The modes have Bose–Einstein statistics, and the structure is frozen at every temperature. Anharmonicity, the long free paths of sound waves, any electrons' heat and a film's interfaces are left out.", "known_error": "It usually reads low, and it failed its check on changes. For about 35 chalcogenide glasses and films at room temperature, it gave a median of about 0.75 of the measured value, and 0.6 to 1.15 for eight in ten. Most bulk selenides read about 0.7, as did Ge₂Sb₂Te₅, the best-measured film, while one laboratory's films and two Te-rich glasses mostly read high. It followed the changes among bulk Ge–Ga–Se glasses, but among like tellurides it did worse than assuming none. Other temperatures are unchecked, and many such glasses soften or crystallise below 600 K.", "at_300_k_w_per_m_k": 0.135, "along_x_y_and_z_at_300_k_w_per_m_k": [0.142, 0.122, 0.14], "by_temperature_w_per_m_k": {"100 K": 0.126, "150 K": 0.131, "200 K": 0.133, "250 K": 0.134, "300 K": 0.135, "400 K": 0.136, "500 K": 0.136, "600 K": 0.136}}, "run_times": ["r²SCAN+rVV10 relaxation, perturbation theory and Allen–Feldman sums in our DFT code (100 atoms): 2,513 s on 16 vCPUs (AMD EPYC)."]}